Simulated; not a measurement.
{"formula": "Sr3Ru4Ga4", "space_group": "I-43m", "property": "surface energy and work function", "of": {"face": "(2 1 1)", "terminations": ["half a plane of Ga, with 2 Ga at 0.55 Å beneath it as cut", "half a plane of Ga, with SrRuGa at 0.69 Å beneath it as cut"]}, "method": {"name": "r²SCAN on a slab", "program": "dft", "known_error": "In our r²SCAN tests, work functions were 0.2 eV too low on average and up to 0.7 (37 faces of 16 crystals), and five elements' mean surface energies within 21% of measurement; compounds' are untested."}, "notes": ["The surface stress is rough: in our test on one face of a metal, it went from 0.8 to 1.9 N/m with the mesh and the thickness.", "The cut leaves half of one plane on each side, and a face that ends in a whole plane can have very different values.", "The cut breaks 17.6 Sr–Ga (3.20 to 3.68 Å), 9.5 Ru–Ga (2.48 to 2.59 Å), 6.8 Sr–Ru (3.23 Å), 5.4 Sr–Sr (3.89 Å) and 4.1 Ru–Ru (2.64 Å) bonds per nm², for the two new faces together.", "The slab's two sides differ, so its energy and stress are their means, and any pair of numbers is in the order of the terminations.", "The slab is bare and stoichiometric. A learned potential (PET-OMat) chose its cut and starting positions, from which r²SCAN relaxed it, with its middle held. A reconstruction may have been missed, and no other thickness was tried."], "values": {"mean_surface_energy_J_per_m2": 1.35, "work_function_eV": [3.33, 3.41], "mean_tensile_surface_stress_averaged_over_directions_N_per_m": 1.3, "outer_atoms_move_out_from_slab_middle_A": [{"Ga": 0.02}, {"Ga": -0.36}]}, "structure": {"cell": {"a": 7.773}, "sites": [["Sr", "6b", 0, 0.5, 0.5], ["Ru", "8c", 0.12, 0.12, 0.12], ["Ga", "8c", 0.3044, 0.3044, 0.3044]], "relaxed_in": "r²SCAN", "starting_structure": "a calculated one from the Open Quantum Materials Database", "slab": {"atoms": 88, "thickness_A": 12.7, "surface_cell": {"a": 10.99, "b": 13.46, "gamma": 90.0}}}, "ground_state": {"method": "r²SCAN", "program": "dft", "energy_above_hull_meV_per_atom": 6, "magnetic_order": "none"}, "notes_on_the_results": {"notes": ["Another cut of this face gives 1.34 J/m², as the mean of its two sides."]}, "run_times": {"this_property": ["The learned potential PET-OMat, first guess at the structure, which DFT may not use (11 atoms): 12 s on 4 vCPUs (AMD EPYC).", "The learned potential PET-OMat, screening and relaxations of candidate slabs, 3 runs (at most 112 atoms): from 61 s (1 face) to 3.5 min (8 faces) on 16 vCPUs (Intel Xeon), summing to 5.9 min.", "r²SCAN relaxation in a fixed cell, 5 runs (cell with vacuum): from 30 s (33 atoms, 25 k-points, 5 steps) to 6.1 min (88 atoms, 12 k-points, 7 steps) on 16 vCPUs (AMD EPYC), summing to 10 min.", "r²SCAN single point, 8 runs: from 28 s (33 atoms, 49 k-points, cell with vacuum) to 4.9 min (88 atoms, 25 k-points, cell with vacuum) on 16 vCPUs, summing to 13 min.", "r²SCAN single point, 2 runs (11 atoms): 2.2 min (833 k-points) and 2.4 min (972 k-points) on 4 vCPUs (AMD EPYC).", "Together these used 8.1 vCPU-hours.", "These runs were for 5 cuts of its faces together."]}}